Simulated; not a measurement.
{"formula": "MgTiO3", "space_group": "R-3", "property": "relaxed structure and ground state", "method": {"name": "AM05", "program": "VASP 6.6.1", "in_general": "The crystal is relaxed with density functional theory in VASP, a plane-wave PAW code, using AM05, a GGA functional, with spin. DFT starts from a learned potential's guess (PET-MAD or PET-OMat) where that lies near the starting structure, and from the starting structure too where the guess goes far. A few collinear magnetic orders are tried wherever a moment survives, and the relaxation keeps the starting symmetry unless such an order lowers it. All this is at 0 K, for perfectly ordered crystals, without zero-point energy, spin–orbit coupling, a Hubbard U or long-range dispersion forces. VASP gives the energies, forces and stresses, and our own optimiser moves the atoms and the cell, with the stress corrected for the finite cutoff."}, "structure": {"cell": {"a": 5.055, "c": 13.897}, "sites": [["Mg", "6c", 0, 0, 0.1451], ["Ti", "6c", 0, 0, 0.3559], ["O", "18f", 0.0172, 0.3728, 0.9202]], "relaxed_in": "AM05", "starting_structure": "a measured one from the Crystallography Open Database", "before_relaxation": {"space_group": "R-3", "cell": {"a": 5.054, "c": 13.898}, "sites": [["Mg", "6c", 0, 0, 0.1444], ["Ti", "6c", 0, 0, 0.355], ["O", "18f", 0.0174, 0.3726, 0.9203]]}}, "values": {"volume_Å3_per_atom": 10.25, "density_g_per_cm3": 3.89, "band_gap_eV": 3.64, "least_direct_gap_eV": 3.66, "magnetic_order": "none"}, "measured": ["Measured at an unlisted temperature: a = 5.054 Å and c = 13.898 Å (Yamanaka, American Mineralogist, 2005; COD 9003758). The relaxed volume is the same. In the measured cell, the relaxed fractional coordinates put every atom within 0.02 Å of its measured place."], "notes_on_the_results": {"notes": ["Relaxed MgTiO₃: space group R-3, 10 atoms in the primitive cell, 10.25 Å³ per atom, 3.89 g/cm³", "Neighbours: Mg has 6 O (3 at 2.05 and 3 at 2.16 Å) [MgO₆ octahedron, angles 77 to 102°]. Ti has 6 O (3 at 1.86 and 3 at 2.10 Å) [TiO₆ octahedron, uneven bonds, angles 79 to 103°]. O has 2 Ti at 1.86 and 2.10 Å and 2 Mg at 2.05 and 2.16 Å. The shortest Mg–Ti distance is 2.93 Å, Mg–Mg 2.98 Å and Ti–Ti 2.99 Å.", "Elemental O couldn't be calculated in AM05, so there is no formation energy.", "Magnetism: no moments survive from a start with parallel spins.", "Band gap (AM05): 3.64 eV, indirect, from a point near k = (0.43, −0.41, 0.35) to a point near k = (0.17, 0.33, 0.46). At their nearest, the two edges' k-points lie 0.23 Å⁻¹ apart. The least direct gap is 3.66 eV, at a point near k = (0.02, 0.43, 0.33). Here k is in the reciprocal axes of the conventional cell."]}, "run_times": {"this_calculation": ["VASP, AM05 single point, 2 runs (10 atoms): 40 s (4×4×4 k-mesh, spin-polarised, light settings) and 42 s (6×6×6 k-mesh) on 16 vCPUs (AMD EPYC).", "The learned potential PET-OMat, finite-difference Hessian to precondition DFT's relaxation (10 atoms): 6 s on 4 vCPUs (AMD EPYC).", "VASP, AM05 relaxation (10 atoms, 4×4×4 k-mesh, 3 steps): 56 s on 16 vCPUs (Intel Xeon).", "VASP, AM05 single point with band energies (10 atoms, 98 k-points, bands at 173 k-points): 70 s on 16 vCPUs (AMD EPYC).", "Together these used 56 vCPU-minutes."]}}